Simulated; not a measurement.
{"formula": "Cs6Bi4O9", "space_group": "P-1", "property": "effective masses", "method": {"name": "r²SCAN without spin–orbit coupling or phonons, as the bare bands' conductivity masses, averaged over each edge's carriers at 300 K", "program": "The DFT code and BoltzTraP2 26.3.1", "known_error": "We have no test on bands as narrow as its holes', whose masses depend strongly on the functional, and whose real carriers often hop as small polarons, while in our tests the electrons' masses of 12 semiconductors were 8% off HSE06's."}, "notes": ["A carrier's mass is the harmonic mean over directions.", "The distance to the next band is the least at one k-point, among the states within 0.1 eV of the edge.", "A density-of-states mass gives the effective density of states at 300 K, and can lie under the conductivity mass where a band isn't parabolic.", "Spin–orbit coupling on its heavy atoms can change the masses markedly.", "Values are capped at 50 mₑ. A heavier mass is only rough, and the interpolation's noise can make it far too light.", "Coordinates of k are in the reciprocal axes of the conventional cell."], "structure": {"cell": {"a": 8.192, "b": 9.98, "c": 12.359, "alpha": 104.21, "beta": 94.29, "gamma": 91.57}, "sites": [["Cs", "2i", 0.0607, 0.2626, 0.2592], ["Cs", "2i", 0.1204, 0.0509, 0.6384], ["Cs", "2i", 0.121, 0.8636, 0.0567], ["Cs", "2i", 0.3481, 0.3554, 0.5523], ["Cs", "2i", 0.3846, 0.5411, 0.1354], ["Cs", "2i", 0.4331, 0.7487, 0.7531], ["Bi", "2i", 0.1107, 0.4334, 0.8547], ["Bi", "2i", 0.1674, 0.6675, 0.4127], ["Bi", "2i", 0.3615, 0.1408, 0.9297], ["Bi", "2i", 0.3884, 0.9589, 0.3686], ["O", "2i", 0.0574, 0.431, 0.686], ["O", "2i", 0.2093, 0.7745, 0.2918], ["O", "2i", 0.2036, 0.9776, 0.8574], ["O", "2i", 0.2096, 0.0943, 0.4046], ["O", "2i", 0.2446, 0.2209, 0.0683], ["O", "2i", 0.269, 0.5992, 0.8927], ["O", "2i", 0.2875, 0.2806, 0.8284], ["O", "2i", 0.3153, 0.5088, 0.364], ["O", "2i", 0.4022, 0.8775, 0.5094]], "relaxed_in": "r²SCAN", "starting_structure": "a measured one from the Crystallography Open Database"}, "values": {"electron_mass_mₑ": 1.4, "electron_masses_by_direction_mₑ": {"along [1−10]": 0.51, "at 14° from [10−1]": 10, "at 10° from [111]": 15}, "electron_density_of_states_mass_mₑ": 3.6, "effective_density_of_conduction_states_at_300_K_per_cm3": 1.7e+20, "conduction_bottom_at": "zone-boundary point k = (0.5, −0.5, 0)", "distance_to_the_next_conduction_band_eV": 0.48, "hole_mass_mₑ": 24, "hole_masses_by_direction_mₑ": {"at 2° from a": 9.2, "at 19° from [011]": "over 50", "at 7° from [01−1]": "over 50"}, "hole_density_of_states_mass_mₑ": 9.3, "effective_density_of_valence_states_at_300_K_per_cm3": 7.1e+20, "valence_top_at": "zone-boundary point k = (0.5, 0, 0)", "distance_to_the_next_valence_band_eV": 0.01}, "ground_state": {"method": "r²SCAN", "program": "dft", "energy_above_hull_meV_per_atom": 9, "magnetic_order": "none"}, "notes_on_the_results": {"notes": ["Holes, whose edge lies at the zone-boundary point k = (0.5, 0, 0): 9.18 mₑ at 2° from a, 98 at 19° from [011] and 130 at 7° from [01−1], with a harmonic mean of 23.6. Their density-of-states mass, with all bands and valleys, is 9.29 mₑ. At the edge's own wavevector, the next band lies 0.11 eV lower. Among the states within 0.1 eV of the edge, that vertical distance falls to about 0.01 eV.", "The remaining notes are on the crystal's structure and ground state.", "Without spin–orbit coupling, a wide gap in r²SCAN of an oxide of Bi is typically within about 10% of the measured edge of absorption."]}, "run_times": {"this_property": ["r²SCAN single point with band energies, 5 runs (38 atoms, 12 k-points): from 29 s (bands at 31 k-points) to 2.3 min (bands at 320 k-points) on 16 vCPUs (AMD EPYC), summing to 7.5 min.", "BoltzTraP2, band interpolation and Boltzmann transport (38 atoms, 10 bands, 512 irreducible k-points): 4 s on 4 vCPUs (AMD EPYC).", "Together these used 2.0 vCPU-hours."]}}